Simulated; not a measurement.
{"formula": "LuHfH4", "space_group": "P4/mmm", "property": "orbital make-up of the electronic states", "method": {"name": "r²SCAN, with Löwdin's projections of the states", "program": "our DFT code", "known_error": "In our tests on 61 crystals, our DFT code and VASP agreed within 0.05 eV on a centre and 1 point on a share nine times in ten, but another choice of orbitals often changes a share by 10 to 60% of itself, and typically moves a centre by 0.1 eV, or by 0.3 for an early metal's d and 0.7 for a metal's p."}, "notes": ["Our DFT code projects the states on free atoms' orbitals, made orthogonal by Löwdin's method, and our own script averages over energy, so counts and shares are approximate.", "A shell's centre is the mean energy of the middle 80% of its filled states, over all its element's atoms, and its marks are the means around their 10% and 90% points. Its count includes its share of the bonds, so a formally empty shell has one too.", "Energies are from the Fermi level, and states are counted down to −12 eV, or −17 for Lu 5d and Hf 5d. A shell may have gaps between its marks, so its centre is a mean and needn't be a level. Weight in a distant band can pull a mark far out, and the centre too.", "Densities of states are of both spins, and are converged to about 5%, except beside narrow peaks and in dips. Those at the Fermi level are averaged over about 0.1 eV, so beside a steep edge they take in its tail.", "The rest of the states lies in shells that aren't named, such as most elements' outer s, or in no orbital, as between the atoms. Most metals' empty p shells aren't projected on, so their neighbours' counts and shares take in part of that weight.", "The d shell of Lu is wide enough to take in part of the neighbours' states, so its weight in the filled states and at the Fermi level can be too high.", "r²SCAN puts Lu's filled 4f levels too high, so their centre is too shallow.", "These states are calculated without spin–orbit coupling, which would split Hf 5d and Lu 4f."], "values": {"filled_shells": {"Lu 5d": {"electrons_per_atom": 2.3, "centre_eV": -4.05, "lower_mark_eV": -7.6, "upper_mark_eV": -0.7}, "Lu 4f": {"electrons_per_atom": 14.0, "centre_eV": -5.26, "lower_mark_eV": -5.5, "upper_mark_eV": -5.1}, "Hf 5d": {"electrons_per_atom": 3.2, "centre_eV": -3.68, "lower_mark_eV": -7.2, "upper_mark_eV": -0.6}, "H 1s": {"electrons_per_atom": 1.1, "centre_eV": -6.54, "lower_mark_eV": -8.7, "upper_mark_eV": -4.7}}, "states_at_the_fermi_level_per_eV_per_atom": 0.12, "mean_states_per_eV_per_atom_in_ranges_from_the_fermi_level": {"−1.5 to 0 eV": 0.17, "−0.3 to 0 eV": 0.13, "0 to 0.3 eV": 0.13, "0 to 1.5 eV": 0.3}, "shares_at_the_fermi_level_percent": {"Hf 5d": 50, "Lu 5d": 43, "H 1s": 1, "the rest": 6}, "states_at_the_fermi_level_per_eV_per_atom_of_its_element": {"Lu 5d": 0.32, "Lu 4f": 0.001, "Hf 5d": 0.36, "H 1s": 0.002}}, "structure": {"cell": {"a": 3.386, "c": 4.913}, "sites": [["Lu", "1a", 0, 0, 0], ["Hf", "1d", 0.5, 0.5, 0.5], ["H", "4i", 0, 0.5, 0.2666]], "relaxed_in": "r²SCAN", "starting_structure": "a calculated one, made by putting other elements into a structure from the Materials Project or the Crystallography Open Database and relaxing it with the learned potential PET-OMat"}, "ground_state": {"method": "r²SCAN", "program": "our DFT code", "energy_above_hull_meV_per_atom": 0, "magnetic_order": "none"}, "notes_on_the_results": {"notes": ["Within 1.5 eV of the Fermi level the density of states, per eV and atom and averaged over about 0.1 eV, is highest (0.45) at +0.85 eV. Within 1.5 eV of the Fermi level it is lowest (0.12) at the Fermi level."]}, "run_times": {"this_property": ["Our DFT code, r²SCAN single point with density of states (6 atoms, 847 k-points, 5,054-point k-mesh for the density of states): 14 s on 4 vCPUs (AMD EPYC)."]}}